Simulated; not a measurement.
{"formula": "TaV2Ge6", "space_group": "C222", "property": "magnetic ground state among collinear orders", "method": {"name": "r²SCAN", "program": "dft", "known_error": "On metals of V to Ni other than oxides and halides in our tests, it told rightly whether a magnet has a net moment or is an antiferromagnet in 82 of 96, made strong magnets' net moments 14% too large on average, and gave moments to 13 of 22 that have no magnetic order. Its competing phases and elements may have used any of our builds. Put on one zero, their energies agreed within 0.13 meV per atom in nine of ten, but about one magnetic run in fifty ended in another state."}, "notes": ["The moments are spins alone, and a site's is that within a sphere whose radius is about 0.4 of its atom's shortest bond.", "The values with spin–orbit coupling rest on a further run, with no atom moved and the spins started along c. All the others leave it out.", "The polarisation is averaged over about 0.1 eV.", "Moments that are too large can reverse the polarisation's sign, as they do in iron.", "In our tests r²SCAN made most magnetic metals' net moments too large, a few by over half. A weak moment can be several times too large, and even a large one may not be real."], "caution": "Some of these results are doubtful; see the notes after them.", "structure": {"cell": {"a": 4.87, "b": 8.374, "c": 6.633}, "sites": [["Ta", "2a", 0, 0, 0], ["V", "4k", 0.25, 0.25, 0.6697], ["Ge", "4g", 0, 0.3348, 0], ["Ge", "8l", 0.2447, 0.4144, 0.339]], "relaxed_in": "r²SCAN", "starting_structure": "a calculated one from the Alexandria database"}, "values": {"magnetic_order": "ferromagnetic", "kind_of_order_is_decided_in_this_method": false, "net_moment_μB_per_formula_unit": 0.86, "magnetisation_T": 0.074, "site_moments_μB": {"V": 0.45}, "spin_polarisation_at_fermi_level_percent": 12, "with_spin_orbit": {"sizes_of_spin_moments_μB": {"V": 0.41}, "net_spin_moment_μB_per_formula_unit": 0.79}, "without_it_on_the_same_k_points": {"sizes_of_spin_moments_μB": {"V": 0.42}, "net_spin_moment_μB_per_formula_unit": 0.81}, "list_of_orders": [{"order": "parallel spins", "energy_meV_per_magnetic_atom": 0}, {"order": "spins opposed in half of the V–V pairs at 4.84 Å (0.7 μB on only half of the V)", "energy_meV_per_magnetic_atom": 3.2}, {"order": "spins opposed in none of the V–V pairs at 3.32 Å, none at 4.75 Å, none at 4.84 Å and all at 5.01 Å", "energy_meV_per_magnetic_atom": 5.8}, {"order": "spins opposed in none of the V–V pairs at 3.32 Å, all at 4.75 Å, all at 4.84 Å and none at 5.01 Å", "energy_meV_per_magnetic_atom": 6.4}, {"order": "spins opposed in all of the V–V pairs at 3.32 Å, all at 4.75 Å, none at 4.84 Å and all at 5.01 Å (0.2 μB on V)", "energy_meV_per_magnetic_atom": 7.1}]}, "ground_state": {"method": "r²SCAN", "program": "dft", "energy_above_hull_meV_per_atom": 92}, "notes_on_the_results": {"notes": ["By their coarse meshes of k-points, the list's energies can be several meV off.", "The magnetic order is undecided, since the lowest states are too close to rank with confidence. One of them has opposed spins and no net moment, and the values are for another. DFT often gives a metal weak moments that the real one lacks, so this one's may not be real.", "This is the lowest state found from ten collinear starts. The list's distances and energies, per V, are from rougher runs with fewer k-points, on the structure relaxed from parallel spins. With the two compared states relaxed and with the full k-points, the best other state lies within 0.1 meV per V of it. The list leaves out the state without moments, which lies at +7.5."]}}